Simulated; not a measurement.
{"formula": "AcPaMo2O8", "space_group": "I-4", "property": "relaxed structure and formation energy", "method": {"name": "r²SCAN+U (U = 2.7 eV on Mo)", "program": "dft", "known_error": "On oxides and halides with a U in our tests, it missed measured formation enthalpies by 0.03 eV per atom and volumes by 1% on average."}, "notes": ["The values with spin–orbit coupling rest on a further run, with no atom moved and the spins started along c. All the others leave it out. With Pa to Cm we haven't tested the coupling's effect on the formation energy against measurement, and it can differ much between functionals and between programs.", "The hull is built from a list of measured and predicted phases of these elements, in the same method. Most of those were relaxed by a learned potential and then loosely by DFT, which in a few left the potential's cell as it was.", "The energies of the metals with a U, and of O₂, F₂ and Cl₂, each have a shift that is fitted to measured formation enthalpies.", "A label such as Mo1 counts that element's sites, in the structure's order.", "The formation energy is relative to fcc Ac, tetragonal Pa, Mo's fitted energy and O₂'s fitted energy.", "Our list of phases has no other structure of this formula, so none was compared.", "Few compounds of Pa have been made, so a missing competing phase is likelier than usual.", "Actinium and protactinium have no stable isotopes, so this crystal is radioactive.", "The gap in r²SCAN+U may be too narrow, but a U on Mo or W can also open a gap in a crystal that is really a metal.", "r²SCAN+U can choose the wrong magnetic order, or give one to a crystal that really has none."], "caution": "Some of these results are doubtful; see the notes after them.", "structure": {"cell": {"a": 5.342, "c": 11.285}, "sites": [["Ac", "2a", 0, 0, 0], ["Pa", "2c", 0, 0.5, 0.25], ["Mo", "2b", 0, 0, 0.5], ["Mo", "2d", 0, 0.5, 0.75], ["O", "8g", 0.1663, 0.2499, 0.4004], ["O", "8g", 0.2014, 0.7455, 0.8348]], "relaxed_in": "r²SCAN+U (U = 2.7 eV on Mo)", "before_relaxation": {"source": "a calculated one from the Alexandria database", "space_group": "I-4", "cell": {"a": 5.395, "c": 11.233}, "sites": [["Ac", "2a", 0, 0, 0], ["Pa", "2c", 0, 0.5, 0.25], ["Mo", "2b", 0, 0, 0.5], ["Mo", "2d", 0, 0.5, 0.75], ["O", "8g", 0.1755, 0.2503, 0.3966], ["O", "8g", 0.2107, 0.7412, 0.8397]]}}, "values": {"formation_energy_eV_per_atom": -2.88, "energy_above_hull_meV_per_atom": 167, "band_gap_eV": 1.48, "gap_is_direct": false, "least_direct_gap_eV": 1.58, "density_g_per_cm3": 8.02, "volume_Å3_per_atom": 13.42, "magnetic_order": "ferromagnetic", "kind_of_order_is_decided_in_this_method": true, "net_moment_μB_per_formula_unit": 4.0, "formation_energy_with_spin_orbit_eV_per_atom": -2.886, "band_gap_with_spin_orbit_eV": 1.33, "dimensions_of_bonding": 3, "is_polar": false, "nearest_neighbours_Å": {"Mo–O": 1.95, "Pa–O": 2.3, "Ac–O": 2.49}, "neighbours": {"Ac": "8 O (4 at 2.49 and 4 at 2.55 Å) [distorted AcO₈ triangular dodecahedron]", "Pa": "8 O (4 at 2.30 and 4 at 2.34 Å) [distorted PaO₈ triangular dodecahedron]", "Mo1": "4 O at 1.96 Å [MoO₄ tetrahedron]", "Mo2": "4 O at 1.95 Å [MoO₄ tetrahedron, angles 104 to 121°]", "O1": "1 Mo at 1.96 Å, 1 Pa at 2.34 Å and 1 Ac at 2.49 Å", "O2": "1 Mo at 1.95 Å, 1 Pa at 2.30 Å and 1 Ac at 2.55 Å"}, "shortest_distances_of_other_pairs_Å": {"Ac–Mo": 3.78, "Pa–Mo": 3.78, "Ac–Pa": 3.88, "Mo–Mo": 3.88}, "lowest_mixture_of_other_formulas": [{"formula": "MoO2", "space_group": "P4_2/mnm", "share_of_atoms": 0.5, "formation_energy_eV_per_atom": -2.052, "structure_is_from": "the Materials Project"}, {"formula": "AcPaO4", "space_group": "R-3m", "share_of_atoms": 0.5, "formation_energy_eV_per_atom": -4.041, "structure_is_from": "Alexandria"}], "energy_above_that_mixture_meV_per_atom": 167}, "notes_on_the_results": {"notes": ["DFT reaches this structure both by itself and after a learned potential has taken the relaxation's first steps. No distortion of lower symmetry was looked for, except any that an order of spins or orbitals brings, so the crystal may be unstable against one.", "Through its 8 O, Ac shares edges with 4 Pa, and corners with 8 Mo. Through its 8 O, Pa shares edges with 4 Ac, and corners with 8 Mo. Through its 4 O, each Mo shares corners with 4 Ac and 4 Pa.", "Occupations of the d shells' natural orbitals, out of 1 for each spin, with U = 2.7 eV on Mo: Mo1, majority 0.97 × 2, 0.33 × 3 and minority 0.28 × 3, 0.17 × 2; Mo2, majority 0.97, 0.96, 0.34, 0.32 × 2 and minority 0.30, 0.27 × 2, 0.19, 0.16.", "The electrons with a U may settle in several states, and this is the lowest that a search found in this cell.", "The band gap is indirect, from a point near k = (0.13, 0.37, 0) to the zone-boundary point k = (0, 0, 1). Both edges of the gap belong to the majority spin. The least direct gap within one spin lies at a point near k = (0.41, 0.11, 0.06). Here k is in the reciprocal axes of the conventional cell."]}, "run_times": {"relaxation_and_ground_state": ["The learned potential PET-MAD, first guess at the structure, which DFT may not use (12 atoms): 14 s on 4 vCPUs (AMD EPYC).", "r²SCAN+U single point, 13 runs: from 12 s (12 atoms, 36 k-points, light settings) to 2.4 min (12 atoms, 256 k-points, spin-polarised) on 4 vCPUs, summing to 8.9 min.", "r²SCAN+U single point, 5 runs (spin-polarised): from 26 s (24 atoms, 32 k-points, light settings) to 3.9 min (24 atoms, 128 k-points) on 16 vCPUs, summing to 6.1 min.", "r²SCAN+U search for the lowest filling of the orbitals, 3 runs (12 atoms, 16 k-points, spin-polarised, light settings): 16 to 49 s each on 4 vCPUs (Intel Xeon), summing to 1.7 min.", "r²SCAN+U relaxation (12 atoms, 128 k-points, spin-polarised, 9 steps): 2.5 min on 16 vCPUs (Intel Xeon).", "r²SCAN+U relaxation (12 atoms, 36 k-points, spin-polarised, 7 steps): 2.5 min on 4 vCPUs (Intel Xeon).", "r²SCAN+U single point with band energies, 3 runs (12 atoms, 256 k-points, spin-polarised): from 19 s (bands at 15 k-points) to 55 s (bands at 82 k-points) on 16 vCPUs, summing to 1.8 min.", "r²SCAN+U single point with band energies (12 atoms, 36 k-points, bands at 18 k-points, spin-polarised): 55 s on 4 vCPUs (Intel Xeon).", "r²SCAN+U+SOC single point with band energies, 2 runs (12 atoms, 36 k-points): 44 s (bands at 18 k-points) and 5.6 min (with a search for the band edges over many further k-points) on 16 vCPUs (Intel Xeon).", "Together these used 5.4 vCPU-hours."]}}